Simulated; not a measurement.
{"formula": "Sr3Rh4Ge4", "space_group": "Immm", "property": "Bader charges", "method": {"name": "r²SCAN, with Bader's analysis of the density", "program": "our DFT code", "known_error": "In our tests on over 100 crystals, our DFT code's and VASP's mean charges of an element differed by 0.01 e in the median, and by about 0.3 e at most, in perchlorates, where our DFT code's match a calculation with all the electrons."}, "notes": ["Sites are numbered by element in the order of the structure's list, and are given only where an element's atoms differ by 0.05 e or more.", "A Bader charge is not an oxidation state: in a salt it's usually smaller, and in an alloy it also counts how the atoms share the space.", "Our own script averages the atoms' charges, and gives any maximum of the density on a bond between two like atoms of a non-metal or metalloid to those atoms.", "Electrons between the atoms, as in an electride, count as an atom's unless the density has a maximum there."], "caution": "The crystal's structure or ground state is in some doubt; see the notes after the results.", "values": {"mean_charges_e": {"Sr": 1.39, "Rh": -0.8, "Ge": -0.24}, "charges_of_unlike_sites_e": {"Rh1": -0.61, "Rh2": -1.0, "Ge1": -0.51, "Ge2": 0.03}, "mean_basin_volumes_Å3": {"Sr": 18.2, "Rh": 23.2, "Ge": 20.8}}, "structure": {"cell": {"a": 4.142, "b": 4.425, "c": 25.166}, "sites": [["Sr", "2a", 0, 0, 0], ["Sr", "4j", 0.5, 0, 0.1453], ["Rh", "4i", 0, 0, 0.2486], ["Rh", "4j", 0.5, 0, 0.399], ["Ge", "4i", 0, 0, 0.4499], ["Ge", "4j", 0.5, 0, 0.2998]], "relaxed_in": "r²SCAN", "starting_structure": "a calculated one from the Alexandria database"}, "ground_state": {"method": "r²SCAN", "program": "our DFT code", "energy_above_hull_meV_per_atom": 50, "magnetic_order": "none"}, "notes_on_the_results": {"notes": ["The remaining notes are on the crystal's structure and ground state.", "Another structure of this formula, one from Alexandria in space group I-43m, lies 38 meV per atom below the crystal."]}, "run_times": {"this_property": ["Our DFT code, r²SCAN single point with Bader charges (11 atoms, 400 k-points): 96 s on 4 vCPUs (Intel Xeon)."]}}